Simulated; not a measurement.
{"formula": "Na2Ni2PaS4", "space_group": "C2/m", "property": "magnetic ground state among collinear orders", "method": {"name": "r²SCAN", "program": "dft", "known_error": "On insulators without a U in our tests, it told rightly whether a magnet has a net moment or is an antiferromagnet in 124 of 135, missed measured ordered moments by 0.4 μB on average, and gave an order to 9 of 22 that really have none. Its competing phases and elements may have used any of our builds. Put on one zero, their energies agreed within 0.13 meV per atom in nine of ten, but about one magnetic run in fifty ended in another state."}, "notes": ["The moments are spins alone, and a site's is that within a sphere whose radius is about 0.4 of its atom's shortest bond.", "The values with spin–orbit coupling rest on a further run, with no atom moved and the spins started along c. All the others leave it out.", "Few compounds of Pa have been made, so a missing competing phase is likelier than usual.", "r²SCAN's large moments can open a gap in a chalcogenide or pnictide of Fe, Co or Ni that is really a metal, as FeSe is, though a real gap may also be over twice as wide."], "caution": "Some of these results are doubtful; see the notes after them.", "structure": {"cell": {"a": 13.633, "b": 3.773, "c": 7.163, "beta": 111.94}, "sites": [["Na", "4i", 0.1362, 0, 0.5683], ["Ni", "4i", 0.3168, 0, 1.0024], ["Pa", "2a", 0, 0, 0], ["S", "4i", 0.2088, 0, 0.1892], ["S", "4i", 0.4816, 0, 0.2532]], "relaxed_in": "r²SCAN", "starting_structure": "a calculated one from the Alexandria database"}, "values": {"magnetic_order": "antiferromagnetic", "kind_of_order_is_decided_in_this_method": true, "net_moment_μB_per_formula_unit": 0.0, "site_moments_μB": {"Ni": [0.3, -0.3]}, "with_spin_orbit": {"sizes_of_spin_moments_μB": {"Ni": 0.3}}, "without_it_on_the_same_k_points": {"sizes_of_spin_moments_μB": {"Ni": 0.3}}, "list_of_orders": [{"order": "the ground state's order (spins opposed in half of the Ni–Ni pairs at 2.60 Å, all at 5.01 Å and 2/5 at 7.06 Å)", "energy_meV_per_magnetic_atom": -12.5}, {"order": "spins opposed in half of the Ni–Ni pairs at 2.60 Å, all at 5.01 Å and 3/5 at 7.06 Å", "energy_meV_per_magnetic_atom": -12.2}, {"order": "spins opposed in half of the Ni–Ni pairs at 2.60 Å, none at 5.01 Å and 3/5 at 7.06 Å", "energy_meV_per_magnetic_atom": -11.3}, {"order": "spins opposed in half of the Ni–Ni pairs at 2.60 Å, none at 5.01 Å and 2/5 at 7.06 Å", "energy_meV_per_magnetic_atom": -11.1}, {"order": "spins opposed in all of the Ni–Ni pairs at 2.60 Å, none at 5.01 Å and 4/5 at 7.06 Å (0.2 μB on Ni)", "energy_meV_per_magnetic_atom": -0.5}, {"order": "parallel spins (0.2 μB on Ni)", "energy_meV_per_magnetic_atom": 0}]}, "ground_state": {"method": "r²SCAN", "program": "dft", "energy_above_hull_meV_per_atom": 53}, "notes_on_the_results": {"notes": ["By their coarse meshes of k-points, the list's energies can be several meV off.", "Spins are opposed in half of the Ni–Ni pairs at 2.61 Å and in all at 3.77 Å. The spins form (1 1 −1) layers 1.2 to 2.1 Å apart, two up and two down.", "This is the lowest state found from 13 collinear starts. The list's distances and energies, per Ni, are from rougher runs with fewer k-points, on the structure relaxed from parallel spins. With the two compared states relaxed and with the full k-points, this state lies 14.2 meV per Ni below parallel spins. The list leaves out further states, from −0.4 up."]}}